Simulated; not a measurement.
{"formula": "CsScGeS3", "space_group": "P2_1/m", "property": "relaxed structure and formation energy", "method": {"name": "r²SCAN+rVV10", "program": "dft"}, "notes": ["A learned potential took the relaxation's first steps, and DFT finished it. No distortion of lower symmetry was looked for, except any that an order of spins or orbitals brings, so the crystal may be unstable against one.", "The hull is built from a list of measured and predicted phases of these elements, in the same method. Most of those were relaxed by a learned potential and then loosely by DFT, which in a few left the potential's cell as it was.", "In our tests the cohesive energies of 22 transition metals missed by 0.4 eV per atom on average, and a compound carries its elements' errors in proportion.", "A label such as S1 counts that element's sites, in the structure's order.", "The formation energy is relative to bcc Cs, hcp Sc (ferromagnetic in r²SCAN+rVV10, unlike the real metal; the moments lower that metal by about 40 meV per Sc atom), diamond Ge and orthorhombic S₈.", "Our list of phases has no other structure of this formula, so none was compared.", "The gap in r²SCAN+rVV10 is typically 20 to 30% too narrow, by our tests."], "structure": {"cell": {"a": 8.677, "b": 3.768, "c": 10.745, "beta": 113.79}, "sites": [["Cs", "2e", 0.2236, 0.25, 0.2671], ["Sc", "2e", 0.6257, 0.25, 0.1509], ["Ge", "2e", 0.1343, 0.25, 0.5626], ["S", "2e", 0.1431, 0.25, 0.779], ["S", "2e", 0.5929, 0.25, 0.9059], ["S", "2e", 0.6693, 0.25, 0.408]], "relaxed_in": "r²SCAN+rVV10", "before_relaxation": {"source": "a calculated one from the Open Quantum Materials Database", "space_group": "P2_1/m", "cell": {"a": 8.793, "b": 3.814, "c": 10.807, "beta": 113.09}, "sites": [["Cs", "2e", 0.2266, 0.25, 0.2683], ["Sc", "2e", 0.6272, 0.25, 0.1488], ["Ge", "2e", 0.1351, 0.25, 0.5675], ["S", "2e", 0.1443, 0.25, 0.7855], ["S", "2e", 0.5868, 0.25, 0.9024], ["S", "2e", 0.6715, 0.25, 0.4054]]}}, "values": {"formation_energy_eV_per_atom": -1.491, "energy_above_hull_meV_per_atom": 30, "cohesive_energy_eV_per_atom": 4.54, "band_gap_eV": 1.4, "gap_is_direct": false, "least_direct_gap_eV": 1.45, "density_g_per_cm3": 3.58, "volume_Å3_per_atom": 26.79, "magnetic_order": "none", "dimensions_of_bonding": 3, "is_polar": false, "nearest_neighbours_Å": {"Ge–S": 2.3, "Sc–S": 2.53, "Cs–S": 3.45}, "neighbours": {"Cs": "7 S at 3.45 to 3.74 Å and 1 Ge at 3.56 Å", "Sc": "6 S (1 at 2.53, 2 at 2.57 and 3 at 2.63 Å) [ScS₆ octahedron, angles 86 to 94°]", "Ge": "3 S (1 at 2.30 and 2 at 2.47 Å) [GeS₃ trigonal pyramid]", "S1": "1 Ge at 2.30 Å, 2 Sc at 2.63 Å and 2 Cs at 3.56 Å", "S2": "3 Sc (1 at 2.53 and 2 at 2.57 Å) and 2 Cs at 3.45 Å", "S3": "2 Ge at 2.47 Å, 1 Sc at 2.63 Å and 3 Cs (1 at 3.54 and 2 at 3.74 Å)"}, "shortest_distances_of_other_pairs_Å": {"Ge–Ge": 2.88, "Sc–Ge": 3.49, "Sc–Sc": 3.62, "Cs–Cs": 3.77}, "lowest_mixture_of_other_formulas": [{"formula": "CsSc3S5", "space_group": "Pnma", "share_of_atoms": 0.5, "formation_energy_eV_per_atom": -2.177, "structure_is_from": "OQMD"}, {"formula": "CsGeS2", "space_group": "Pnma", "share_of_atoms": 0.444, "formation_energy_eV_per_atom": -0.973, "structure_is_from": "Alexandria"}, {"formula": "Ge", "share_of_atoms": 0.056}], "energy_above_that_mixture_meV_per_atom": 30}, "notes_on_the_results": {"notes": ["Through its 6 S, Sc shares edges with 4 Sc and 2 Ge. Through its 3 S, Ge shares edges with 2 Sc, and corners with 2 Ge (Ge–S–Ge 99°). That count leaves out Cs.", "No moments survive from a start with parallel spins.", "The band gap is indirect, from a point near k = (0.04, 0.09, −0.03) to Γ. At their nearest, the two edges' k-points lie 0.15 Å⁻¹ apart. The least direct gap lies at Γ. Here k is in the reciprocal axes of the conventional cell."], "on_the_method": {"known_error": "On compounds with a large volume per atom in our tests, it missed measured formation enthalpies by 0.06 eV per atom and volumes by 1.7% on average. Its competing phases and elements may have used any of our builds. Put on one zero, their energies agreed within 0.13 meV per atom in nine of ten, but about one magnetic run in fifty ended in another state."}}, "run_times": {"relaxation_and_ground_state": ["The learned potential PET-MAD, first guess at the structure, which DFT may not use (12 atoms): 10 s on 4 vCPUs (AMD EPYC).", "r²SCAN+rVV10 single point (12 atoms, 32 k-points, spin-polarised): 24 s on 4 vCPUs (Intel Xeon).", "r²SCAN+rVV10 single point (12 atoms, 120 k-points): 8 s on 16 vCPUs (Intel Xeon).", "r²SCAN+rVV10 relaxation (12 atoms, 32 k-points, 6 steps): 5 s on 16 vCPUs (AMD EPYC).", "r²SCAN+rVV10 single point with band energies, 2 runs (12 atoms, 32 k-points): 5 s (bands at 86 k-points) and 9 s (bands at 34 k-points) on 16 vCPUs.", "r²SCAN+rVV10 single point with band energies (12 atoms, 32 k-points, bands at 15 k-points): 14 s on 4 vCPUs (Intel Xeon).", "Together these used 10 vCPU-minutes."]}}